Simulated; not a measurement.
{"series": "A molecule breaks one of a surface atom's bonds (the etchant: HF; the proton's relay: a group of the surface; the surface: amorphous SiO₂ with 4.1 OH per nm²; the site: 1; the atom's end groups at first: F; the kind of bond: one to the solid; the earlier steps' gas: HF)", "what_changes": "the number of earlier steps on that atom", "about": "These values are gathered from the members' own records, and the series may have further members that aren't given here. A pair of members is compared in the methods that have both. The methods disagree on it if two put it in opposite orders, each by more than any stated margin, and it's otherwise too close to tell if one is within that margin. Signs are counted likewise. A percentage is null where the mean size is within the margin. Agreement between methods doesn't show that they're right.", "quantities": [{"quantity": "the barrier from the lowest earlier minimum on the surface to the saddle, in eV"}, {"quantity": "the largest rise on the whole way from the reactants to the products, any desorption included, in eV"}, {"quantity": "the saddle's energy from the gas, in eV"}, {"quantity": "the adsorption energy, in eV", "methods_and_checks": ["Plane-wave PAW DFT on slabs in the DFT code, with no zero-point terms. A learned potential proposed the structures, r²SCAN+rVV10 converged them, and any other method is a single point on those. Where 17 saddles from the same search were set against experiments, mostly for small molecules on silicon and metals, r²SCAN+rVV10's energy from the gas was off by 0.38 eV on average (70% of their mean size), and too low in 16. Against seven measured activation energies of eliminations from silanes, halodisilanes and germanes in the gas, r²SCAN+rVV10 with zero-point terms was off by 0.18 eV on average (8%), and missed our mark on the changes between like reactions (0.28 eV off, or about 100% of their mean size). On those molecules ωB97M-V (7%) and CCSD(T) (5%) met our marks. The highest step of one atom's removal didn't predict the measured activation energies of eight whole etches of Si and SiO₂, and missed our mark. Three of those, all by halogens or their atoms, had a stage for which no path to a stable product was found, and the other five were off by 0.8 eV on average (about 80%). RPBE has no dispersion term, so can put a state that dispersion binds, as it does a large adsorbed molecule, far too high. The methods' agreement is therefore also counted without it. A value “on a cluster” is a hybrid's on the slab, corrected to the named method on a cluster that is cut from it, and so isn't independent of that hybrid's."], "agreement": {"margin": 0.03, "all methods but CCSD(T) on a cluster and RPBE": {"on_each_pair's_order": {"agree": 0, "disagree": 0, "too_close_to_tell": 3}}, "all methods": {"on_each_pair's_order": {"agree": 0, "disagree": 0, "too_close_to_tell": 3}}, "HSE06-D3(BJ) against r²SCAN+rVV10": {"on_each_pair's_order": {"agree": 0, "disagree": 0, "too_close_to_tell": 3}, "mean_difference": 0.0867, "mean_absolute_difference_as_percent_of_the_mean_size": 13.1}, "rev-vdW-DF2 against r²SCAN+rVV10": {"on_each_pair's_order": {"agree": 0, "disagree": 0, "too_close_to_tell": 3}, "mean_difference": 0.0867, "mean_absolute_difference_as_percent_of_the_mean_size": 13.1}, "ωB97M-V against r²SCAN+rVV10": {"on_each_pair's_order": {"agree": 0, "disagree": 0, "too_close_to_tell": 3}, "mean_difference": 0.09, "mean_absolute_difference_as_percent_of_the_mean_size": 13.6}, "CCSD(T) on a cluster against r²SCAN+rVV10": {"on_each_pair's_order": {"agree": 0, "disagree": 0, "too_close_to_tell": 3}, "mean_difference": 0.11, "mean_absolute_difference_as_percent_of_the_mean_size": 16.7}, "RPBE against r²SCAN+rVV10": {"on_each_pair's_order": {"agree": 0, "disagree": 0, "too_close_to_tell": 3}, "mean_difference": 0.433, "mean_absolute_difference_as_percent_of_the_mean_size": 65.7}}}, {"quantity": "the reaction energy, in eV", "methods_and_checks": ["Plane-wave PAW DFT on slabs in the DFT code, with no zero-point terms. A learned potential proposed the structures, r²SCAN+rVV10 converged them, and any other method is a single point on those. Where 17 saddles from the same search were set against experiments, mostly for small molecules on silicon and metals, r²SCAN+rVV10's energy from the gas was off by 0.38 eV on average (70% of their mean size), and too low in 16. Against seven measured activation energies of eliminations from silanes, halodisilanes and germanes in the gas, r²SCAN+rVV10 with zero-point terms was off by 0.18 eV on average (8%), and missed our mark on the changes between like reactions (0.28 eV off, or about 100% of their mean size). On those molecules ωB97M-V (7%) and CCSD(T) (5%) met our marks. The highest step of one atom's removal didn't predict the measured activation energies of eight whole etches of Si and SiO₂, and missed our mark. Three of those, all by halogens or their atoms, had a stage for which no path to a stable product was found, and the other five were off by 0.8 eV on average (about 80%). RPBE has no dispersion term, so can put a state that dispersion binds, as it does a large adsorbed molecule, far too high. The methods' agreement is therefore also counted without it. A value “on a cluster” is a hybrid's on the slab, corrected to the named method on a cluster that is cut from it, and so isn't independent of that hybrid's."], "agreement": {"margin": 0.03, "all methods but CCSD(T) on a cluster and RPBE": {"on_each_pair's_order": {"agree": 3, "disagree": 0}}, "all methods": {"on_each_pair's_order": {"agree": 2, "disagree": 0, "too_close_to_tell": 1}}, "HSE06-D3(BJ) against r²SCAN+rVV10": {"on_each_pair's_order": {"agree": 3, "disagree": 0}, "mean_difference": 0.0767, "mean_absolute_difference_as_percent_of_the_mean_size": 10.0}, "rev-vdW-DF2 against r²SCAN+rVV10": {"on_each_pair's_order": {"agree": 3, "disagree": 0}, "mean_difference": 0.03, "mean_absolute_difference_as_percent_of_the_mean_size": 8.3}, "ωB97M-V against r²SCAN+rVV10": {"on_each_pair's_order": {"agree": 3, "disagree": 0}, "mean_difference": 0.0567, "mean_absolute_difference_as_percent_of_the_mean_size": 7.4}, "CCSD(T) on a cluster against r²SCAN+rVV10": {"on_each_pair's_order": {"agree": 3, "disagree": 0}, "mean_difference": 0.0667, "mean_absolute_difference_as_percent_of_the_mean_size": 8.7}, "RPBE against r²SCAN+rVV10": {"on_each_pair's_order": {"agree": 2, "disagree": 0, "too_close_to_tell": 1}, "mean_difference": -0.01, "mean_absolute_difference_as_percent_of_the_mean_size": 22.2}}}]}